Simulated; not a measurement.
{"formula": "ThV2Al20", "space_group": "Fd-3m", "property": "electric field gradients and quadrupole couplings", "method": {"name": "r²SCAN", "program": "dft", "known_error": "In our tests on 74 crystals, 83 quadrupole couplings of various elements lay typically 10% from the measured ones, and within 25% four times in five, though small ones can be far off."}, "notes": ["The gradients are for atoms at rest. Vzz is the tensor's principal value of largest size. A coupling is the size of eQVzz/h, for the isotope's tabulated quadrupole moment Q (Stone, IAEA, INDC(NDS)-0833, 2021). A site's number counts its element's sites in the structure's order.", "Spin–orbit coupling is left out, which can move the gradients at and beside Th. In our tests it moved some heavy elements' by next to nothing, and Bi's in Bi₂Se₃ by over half."], "caution": "Some of these results are doubtful; see the notes after them.", "values": {"sites": {"Th": {"Vzz_1e21_V_per_m2": 0.0}, "V": {"Vzz_1e21_V_per_m2": -2.2, "asymmetry": 0.0, "isotope": "51V", "quadrupole_coupling_size_MHz": 2.77, "highest_NQR_line_MHz": 0.594}, "Al1": {"Vzz_1e21_V_per_m2": -1.81, "asymmetry": 0.0, "Vzz_axis": "along ⟨111⟩ (towards a neighbouring Th)", "isotope": "27Al", "quadrupole_coupling_size_MHz": 6.42, "highest_NQR_line_MHz": 1.92}, "Al2": {"Vzz_1e21_V_per_m2": -3.41, "asymmetry": 0.19, "Vzz_axis": "along ⟨110⟩ (towards a neighbouring V)", "isotope": "27Al", "quadrupole_coupling_size_MHz": 12.1, "highest_NQR_line_MHz": 3.6}, "Al3": {"Vzz_1e21_V_per_m2": 1.63, "asymmetry": 0.68, "Vzz_axis": "along ⟨110⟩", "isotope": "27Al", "quadrupole_coupling_size_MHz": 5.78, "highest_NQR_line_MHz": 1.61}}}, "structure": {"origin_choice": 2, "cell": {"a": 14.463}, "sites": [["Th", "8a", 0.125, 0.125, 0.125], ["V", "16d", 0.5, 0.5, 0.5], ["Al", "16c", 0, 0, 0], ["Al", "48f", 0.4879, 0.125, 0.125], ["Al", "96g", 0.0585, 0.0585, 0.3262]], "relaxed_in": "r²SCAN", "starting_structure": "a calculated one from the Materials Project"}, "ground_state": {"method": "r²SCAN", "program": "dft", "energy_above_hull_meV_per_atom": 0, "magnetic_order": "none"}, "notes_on_the_results": {"notes": ["At Al1, a coarser mesh of k-points changes the gradient by 8%.", "By Löwdin's projections, Al1's p orbital along the axis of Vzz holds 0.68 electrons, and the two across it 0.59 each on average; Al2's p orbital along the axis of Vzz holds 0.83 electrons, and the two across it 0.67 each on average; Al3's p orbital along the axis of Vzz holds 0.67 electrons, and the two across it 0.73 each on average. These counts move charge from anions to cations, so they compare only between sites with like neighbours, and to about 0.03 electron. In our tests an imbalance of under 0.2 electron followed the gradient poorly.", "At V, a coarser mesh of k-points may change the gradient by up to a quarter, or by 0.04 × 10²¹ V/m² where it is small."]}, "run_times": {"this_property": ["r²SCAN single point with electric field gradients, 2 runs (46 atoms): 9 s (5×5×5 k-mesh) and 13 s (4×4×4 k-mesh) on 16 vCPUs (AMD EPYC).", "r²SCAN single point (46 atoms, 5×5×5 k-mesh): 23 s on 16 vCPUs (AMD EPYC).", "Together these used 12 vCPU-minutes."]}}